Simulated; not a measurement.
{"formula": "Tl2Ag2MnO6", "space_group": "C2/m", "property": "orbital make-up of the electronic states", "method": {"name": "r²SCAN, with Löwdin's projections of the states", "program": "our DFT code", "known_error": "In our tests on 61 crystals, our DFT code and VASP agreed within 0.05 eV on a centre and 1 point on a share nine times in ten, but another choice of orbitals often changes a share by 10 to 60% of itself, and typically moves a centre by 0.1 eV, or by 0.3 for an early metal's d and 0.7 for a metal's p."}, "notes": ["Our DFT code projects the states on free atoms' orbitals, made orthogonal by Löwdin's method, and our own script averages over energy, so counts and shares are approximate.", "A shell's centre is the mean energy of the middle 80% of its filled states, over all its element's atoms, and its marks are the means around their 10% and 90% points. Its count includes its share of the bonds, so a formally empty shell has one too.", "What a shell has below the lowest energy that is counted, as in the 2s bands of N, O and F, is left out, so its count can be short.", "Energies are from the valence-band top, and states are counted down to −12 eV, or −17 for Tl 6s. A shell may have gaps between its marks, so its centre is a mean and needn't be a level. Weight in a distant band can pull a mark far out, and the centre too.", "The shares of the highest filled and the lowest empty state are means over any states that are degenerate with them. Those within 0.3 eV can differ, since a flatter band nearby can outweigh that state.", "The rest of the states lies in shells that aren't named, such as most elements' outer s, or in no orbital, as between the atoms. Most metals' empty p shells aren't projected on, so their neighbours' counts and shares take in part of that weight.", "These states are calculated without spin–orbit coupling, which would split Tl 6p.", "The remaining notes are on the crystal's structure and ground state.", "r²SCAN can choose the wrong magnetic order, or give one to a crystal that really has none."], "caution": "The crystal's structure or ground state is in some doubt; see the notes after the results.", "values": {"filled_shells": {"Tl 6s": {"electrons_per_atom": 0.8, "centre_eV": -5.99, "lower_mark_eV": -7.0, "upper_mark_eV": -2.9}, "Tl 6p": {"electrons_per_atom": 0.7, "centre_eV": -4.01, "lower_mark_eV": -6.4, "upper_mark_eV": -1.7}, "Ag 4d": {"electrons_per_atom": 9.7, "centre_eV": -2.6, "lower_mark_eV": -4.3, "upper_mark_eV": -1.2}, "Mn 3d": {"electrons_per_atom": 4.8, "centre_eV": -3.82, "lower_mark_eV": -6.0, "upper_mark_eV": -1.6}, "O 2p": {"electrons_per_atom": 4.9, "centre_eV": -3.34, "lower_mark_eV": -6.1, "upper_mark_eV": -1.1}}, "shares_within_0.3_eV_of_the_valence_band_top_percent": {"Ag 4d": 46, "O 2p": 41, "Mn 3d": 1, "Tl 6p": 1, "the rest": 11}, "shares_within_0.3_eV_of_the_conduction_band_bottom_percent": {"O 2p": 30, "Tl 6s": 26, "Ag 4d": 9, "Mn 3d": 9, "Tl 6p": 1, "the rest": 26}, "shares_of_the_highest_filled_state_percent": {"O 2p": 45, "Ag 4d": 44, "Mn 3d": 1, "Tl 6p": 1, "the rest": 9}, "shares_of_the_lowest_empty_state_percent": {"O 2p": 28, "Tl 6s": 25, "Ag 4d": 11, "Mn 3d": 7, "the rest": 28}}, "structure": {"cell": {"a": 5.652, "b": 9.726, "c": 6.146, "beta": 92.02}, "sites": [["Tl", "4g", 0, 0.3364, 0], ["Ag", "4h", 0, 0.1499, 0.5], ["Mn", "2a", 0, 0, 0], ["O", "4i", 0.2904, 0, 0.163], ["O", "8j", 0.1267, 0.1452, 0.8242]], "relaxed_in": "r²SCAN", "starting_structure": "a calculated one from the Alexandria database"}, "ground_state": {"method": "r²SCAN", "program": "our DFT code", "energy_above_hull_meV_per_atom": 73, "magnetic_order": "antiferromagnetic"}, "notes_on_the_results": {"notes": ["The remaining notes are on the crystal's structure and ground state.", "A non-collinear magnetic order, of which none was calculated, is likely to be lower.", "Without a U, the gap in r²SCAN of a compound with moments on an open d shell can be several times too narrow."]}, "run_times": {"this_property": ["Our DFT code, r²SCAN single point with density of states (22 atoms, 75 k-points, 540-point k-mesh for the density of states, spin-polarised): 4.3 min on 16 vCPUs (Intel Xeon)."]}}